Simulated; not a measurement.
{"formula": "HoTl3", "space_group": "Pm-3m", "property": "surface energy and work function", "of": {"face": "(1 1 1)", "termination": "HoTl3, with HoTl3 at 2.72 Å beneath it as cut"}, "method": {"name": "r²SCAN on a slab", "program": "our DFT code", "known_error": "In our r²SCAN tests, work functions were 0.2 eV too low on average and up to 0.7 (37 faces of 16 crystals), and five elements' mean surface energies within 21% of measurement; compounds' are untested."}, "notes": ["The surface stress is rough: in our test on one face of a metal, it went from 0.8 to 1.9 N/m with the mesh and the thickness.", "The cut breaks 15.6 Ho–Tl (3.33 Å) and 15.6 Tl–Tl (3.33 Å) bonds per nm², for the two new faces together.", "The slab is bare and stoichiometric. A learned potential (PET-OMat) chose its cut and starting positions, from which r²SCAN relaxed it. A reconstruction may have been missed, and no other thickness was tried.", "The values leave out spin–orbit coupling.", "The remaining notes are on the crystal's structure and ground state.", "Ho is calculated as trivalent, with its 4f electrons held in the core, so their moment and levels are left out. Its PAW file is pslibrary's, regenerated with an added f projector that was set by agreement with VASP.", "The ground state's values with spin–orbit coupling are our DFT code's without it, plus the changes that VASP finds in r²SCAN, since our DFT code can't add it with our PAW files that hold 4f electrons in the core."], "caution": "The crystal's structure or ground state is in some doubt; see the notes after the results.", "structure": {"cell": {"a": 4.709}, "sites": [["Ho", "1a", 0, 0, 0], ["Tl", "3c", 0, 0.5, 0.5]], "relaxed_in": "r²SCAN", "starting_structure": "a measured one from the Crystallography Open Database", "slab": {"atoms": 24, "thickness_A": 16.3, "surface_cell": {"a": 6.66, "b": 6.66, "gamma": 60.0}}}, "values": {"surface_energy_J_per_m2": 0.56, "work_function_eV": 3.81, "tensile_surface_stress_averaged_over_directions_N_per_m": 1.8, "outer_atoms_move_out_from_slab_middle_A": {"Ho": -0.21, "Tl": 0.26}}, "ground_state": {"method": "r²SCAN", "program": "our DFT code", "energy_above_hull_meV_per_atom": 0, "magnetic_order_without_4f_moments": "none"}, "notes_on_the_results": {"notes": ["The remaining notes are on the crystal's structure and ground state.", "Learned potentials relaxed some other structures of this formula and put them higher, and DFT didn't calculate them, so one may still be lower."]}, "run_times": {"this_property": ["The learned potential PET-OMat, first guess at the structure, which DFT may not use (4 atoms): 8 s on 4 vCPUs (AMD EPYC).", "The learned potential PET-OMat, screening and relaxations of candidate slabs, 3 runs (at most 112 atoms): from 23 s (1 face) to 54 s (9 faces) on 16 vCPUs, summing to 1.8 min.", "Our DFT code, r²SCAN relaxation in a fixed cell, 5 runs (cell with vacuum): from 17 s (12 atoms, 64 k-points, 5 steps) to 73 s (40 atoms, 24 k-points, 7 steps) on 16 vCPUs (Intel Xeon), summing to 3.6 min.", "Our DFT code, r²SCAN single point, 4 runs (cell with vacuum): from 41 s (24 atoms, 81 k-points) to 2.1 min (40 atoms, 54 k-points) on 16 vCPUs (Intel Xeon), summing to 6.0 min.", "Our DFT code, r²SCAN single point, 6 runs: from 24 s (4 atoms, 2,016 k-points) to 2.0 min (8 atoms, 1,080 k-points) on 4 vCPUs (Intel Xeon), summing to 7.1 min.", "Together these used 3.5 vCPU-hours.", "These runs were for 5 cuts of its faces together."]}}